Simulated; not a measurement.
{"material": "amorphous Si₀.₈Al₀.₂O₁.₉ on monolayer MoSe₂", "family": "amorphous insulators on monolayer channels", "design": {"channel": "MoSe2", "host": "Si", "guest": "Al", "share": 0.2, "nitrogen": 0}, "what": "one cell of amorphous Si₀.₈Al₀.₂O₁.₉", "formula": "Al8O76Si32", "method": "Quenched from the melt with the learned potential PET-MAD, which also gave the vibrations, and relaxed with its cell in r²SCAN (our DFT code). The gap with vibrations is from one snapshot, so its difference from the gap at rest is noisy. A gap is at Γ. It passes over one filled level for every 20 anions, and up to as many empty ones that are spread over fewer than ten atoms. The optical permittivity is from r²SCAN in VASP.", "check_against_measurements": {"summary": "This method failed its check, against 20 barriers for holes by photoemission on MoS₂ and WS₂ of one or more layers. A change of insulator was 1.31 eV off (root mean square), where 0.5 was allowed and predicting no change gives 1.28. The values were 1.0 eV off, and the worst, one each of TiO₂ and ZnO, 2.5 eV. Three changes of channel on silica were 0.95 eV off, against 0.57. Six conduction edges by internal photoemission were from 0.4 eV too low to 1.4 eV too high. These figures are from before hydrogen was tethered to the anions in the melt. The channel's gap, which the barrier for electrons subtracts, is unchecked, as are the density, the permittivity and the bonds.", "properties": {}}, "caveats": ["By our own rule, a cell is partly crystallised if its cations' strongest Bragg peak is over half a perfect crystal's. Glassy ones have 0.15 to 0.4 of it, and some lie between.", "The hybrid's gaps of these glasses can miss those of real films by about 2 eV either way. Silica's is 9.9 eV against a measured 8.9 (Afanas'ev and Stesmans, 2000)."], "quench_ps": 13.8, "partly_crystallised": false, "density_g_cm3": 2.165, "optical_permittivity_zz": 2.111, "gap_ev": {"r2scan": 5.516, "hse06": 6.62, "dielectric_dependent_pbe0": 9.702, "dielectric_dependent_pbe0_with_vibrations": 9.284}, "cations": {"Al": {"anions_around": 3.875, "median_bond_angstrom": 1.728}, "Si": {"anions_around": 4.0, "median_bond_angstrom": 1.617}}, "largest_force_left_ev_angstrom": 0.042, "structure_from_learned_potential": {"lattice_angstrom": [[12.109, 0.0, 0.0], [0.0, 12.109, 0.0], [0.0, 0.0, 12.109]], "sites_fractional": [["O", 0.7412, 0.9471, 0.011], ["O", 0.3558, 0.1356, 0.7414], ["O", 0.4988, 0.0636, 0.31], ["O", 0.0194, 0.7446, 0.4572], ["O", 0.6359, 0.6616, 0.2543], ["O", 0.6447, 0.3646, 0.5514], ["O", 0.9564, 0.621, 0.7896], ["Si", 0.0342, 0.526, 0.741], ["O", 0.4619, 0.3647, 0.3059], ["O", 0.6036, 0.8661, 0.537], ["O", 0.5416, 0.4822, 0.7006], ["O", 0.4513, 0.124, 0.5356], ["O", 0.3601, 0.5941, 0.6604], ["O", 0.5549, 0.8866, 0.1996], ["Si", 0.4616, 0.7146, 0.9452], ["O", 0.356, 0.6623, 0.0106], ["Si", 0.1391, 0.6902, 0.4656], ["Si", 0.8578, 0.6539, 0.8766], ["O", 0.0273, 0.1592, 0.1025], ["O", 0.8572, 0.787, 0.9019], ["O", 0.2263, 0.9272, 0.0271], ["Si", 0.3823, 0.4146, 0.402], ["Si", 0.5143, 0.1778, 0.0313], ["Si", 0.8777, 0.6414, 0.1199], ["Si", 0.7347, 0.8728, 0.5792], ["O", 0.1271, 0.557, 0.4694], ["Si", 0.4714, 0.9878, 0.2037], ["O", 0.1465, 0.1514, 0.4559], ["O", 0.7489, 0.9991, 0.6167], ["Al", 0.9875, 0.8416, 0.18], ["Si", 0.0987, 0.3035, 0.8115], ["Si", 0.3435, 0.8514, 0.7838], ["O", 0.8262, 0.8525, 0.4842], ["O", 0.0542, 0.2628, 0.6935], ["O", 0.8128, 0.7604, 0.1126], ["O", 0.1776, 0.0541, 0.2066], ["Al", 0.544, 0.117, 0.4293], ["O", 0.1512, 0.5763, 0.7065], ["O", 0.8923, 0.5963, 0.9953], ["O", 0.4395, 0.2184, 0.9252], ["Si", 0.7251, 0.257, 0.5458], ["O", 0.9429, 0.1459, 0.5254], ["Al", 0.5558, 0.7469, 0.1749], ["O", 0.0598, 0.4309, 0.8286], ["O", 0.9179, 0.5087, 0.4226], ["Al", 0.3672, 0.6794, 0.3631], ["O", 0.0342, 0.2405, 0.9084], ["O", 0.9945, 0.0983, 0.3139], ["O", 0.7569, 0.5638, 0.5876], ["Si", 0.3244, 0.1975, 0.8572], ["Si", 0.9965, 0.1333, 0.9752], ["Si", 0.0796, 0.144, 0.221], ["Al", 0.9705, 0.2746, 0.5793], ["O", 0.9301, 0.8698, 0.3024], ["O", 0.3476, 0.9287, 0.212], ["O", 0.8383, 0.3305, 0.5275], ["O", 0.5003, 0.2759, 0.6853], ["Si", 0.4794, 0.5964, 0.7184], ["O", 0.1396, 0.8398, 0.1941], ["O", 0.2347, 0.2944, 0.827], ["Si", 0.0261, 0.0846, 0.4453], ["Si", 0.529, 0.3827, 0.6138], ["O", 0.2537, 0.947, 0.8122], ["O", 0.513, 0.2824, 0.1138], ["O", 0.0005, 0.6865, 0.1748], ["O", 0.4141, 0.8559, 0.6665], ["Si", 0.4967, 0.795, 0.5751], ["Al", 0.717, 0.6517, 0.6857], ["O", 0.2575, 0.1183, 0.9403], ["O", 0.2128, 0.7122, 0.3527], ["O", 0.8163, 0.555, 0.1964], ["O", 0.5541, 0.6882, 0.6484], ["O", 0.753, 0.7884, 0.6765], ["Si", 0.4645, 0.1485, 0.6656], ["O", 0.2732, 0.3362, 0.4121], ["Al", 0.1444, 0.6928, 0.218], ["O", 0.9903, 0.4704, 0.6242], ["Si", 0.2458, 0.6606, 0.6787], ["O", 0.619, 0.4587, 0.174], ["O", 0.3544, 0.5402, 0.3799], ["Si", 0.697, 0.0802, 0.7068], ["O", 0.9504, 0.9085, 0.0622], ["O", 0.7438, 0.6156, 0.8225], ["O", 0.6717, 0.1735, 0.4566], ["O", 0.8639, 0.1242, 0.9787], ["O", 0.4091, 0.4805, 0.1284], ["Si", 0.9475, 0.8567, 0.4311], ["O", 0.5584, 0.725, 0.0325], ["O", 0.6409, 0.1465, 0.9944], ["Si", 0.1966, 0.0023, 0.9207], ["O", 0.2639, 0.744, 0.7786], ["Si", 0.2271, 0.941, 0.1592], ["O", 0.4134, 0.6877, 0.22], ["O", 0.7365, 0.2024, 0.6673], ["O", 0.743, 0.0515, 0.8254], ["O", 0.2233, 0.594, 0.1602], ["O", 0.0654, 0.0304, 0.918], ["Si", 0.8372, 0.8544, 0.0154], ["Si", 0.6922, 0.5416, 0.2522], ["Si", 0.0221, 0.48, 0.4924], ["Si", 0.1593, 0.2733, 0.4007], ["O", 0.4315, 0.7533, 0.4675], ["Al", 0.7867, 0.4786, 0.4814], ["O", 0.0289, 0.9549, 0.4754], ["O", 0.4378, 0.405, 0.5221], ["O", 0.7008, 0.4829, 0.3688], ["O", 0.4284, 0.8318, 0.8857], ["O", 0.063, 0.3473, 0.4718], ["O", 0.5636, 0.0714, 0.7122], ["Si", 0.3515, 0.6006, 0.1285], ["Si", 0.502, 0.3968, 0.1804], ["O", 0.4668, 0.0691, 0.095], ["O", 0.128, 0.2602, 0.2709], ["Si", 0.7443, 0.0701, 0.9564], ["O", 0.2129, 0.7293, 0.5681], ["O", 0.4849, 0.6279, 0.8454]]}, "structure_after_r2scan": {"lattice_angstrom": [[11.885, 0.163, -0.037], [0.163, 12.427, -0.101], [-0.037, -0.101, 12.106]], "sites_fractional": [["O", 0.74, 0.9479, 0.0043], ["O", 0.3517, 0.1414, 0.7411], ["O", 0.4996, 0.0607, 0.3131], ["O", 0.0175, 0.7504, 0.4506], ["O", 0.6331, 0.6616, 0.2585], ["O", 0.6415, 0.3607, 0.5528], ["O", 0.9595, 0.621, 0.7911], ["Si", 0.0381, 0.5243, 0.7446], ["O", 0.4698, 0.3659, 0.3071], ["O", 0.6013, 0.8576, 0.5389], ["O", 0.5413, 0.4807, 0.7021], ["O", 0.4485, 0.1379, 0.5331], ["O", 0.364, 0.6017, 0.6604], ["O", 0.5579, 0.8863, 0.1985], ["Si", 0.4625, 0.7117, 0.9481], ["O", 0.3574, 0.6584, 0.0115], ["Si", 0.1354, 0.688, 0.4655], ["Si", 0.8582, 0.6559, 0.8766], ["O", 0.0258, 0.1607, 0.1007], ["O", 0.8572, 0.7859, 0.8999], ["O", 0.2239, 0.9297, 0.0249], ["Si", 0.3832, 0.4133, 0.4008], ["Si", 0.5137, 0.1782, 0.0359], ["Si", 0.8761, 0.6479, 0.1208], ["Si", 0.7353, 0.8705, 0.5751], ["O", 0.1248, 0.5582, 0.468], ["Si", 0.4742, 0.9887, 0.204], ["O", 0.1494, 0.1519, 0.4524], ["O", 0.744, 0.9944, 0.6134], ["Al", 0.9905, 0.8425, 0.1762], ["Si", 0.0936, 0.3048, 0.8157], ["Si", 0.341, 0.8464, 0.7865], ["O", 0.824, 0.8588, 0.475], ["O", 0.0551, 0.2661, 0.6947], ["O", 0.8096, 0.7654, 0.1103], ["O", 0.168, 0.0457, 0.2089], ["Al", 0.5432, 0.1235, 0.4278], ["O", 0.1598, 0.5691, 0.7171], ["O", 0.891, 0.6014, 0.9961], ["O", 0.4354, 0.2174, 0.9314], ["Si", 0.7262, 0.2561, 0.5444], ["O", 0.9457, 0.1485, 0.5282], ["Al", 0.5551, 0.7486, 0.1784], ["O", 0.0544, 0.4304, 0.8323], ["O", 0.9178, 0.5016, 0.4237], ["Al", 0.3689, 0.6715, 0.3645], ["O", 0.0255, 0.2419, 0.9075], ["O", 0.9877, 0.1051, 0.3147], ["O", 0.7585, 0.5579, 0.5912], ["Si", 0.3209, 0.1966, 0.8609], ["Si", 0.9937, 0.1364, 0.9732], ["Si", 0.0746, 0.1423, 0.2208], ["Al", 0.974, 0.2752, 0.578], ["O", 0.933, 0.8789, 0.2967], ["O", 0.3498, 0.9318, 0.2087], ["O", 0.8387, 0.3299, 0.5284], ["O", 0.495, 0.281, 0.6898], ["Si", 0.4848, 0.5965, 0.7202], ["O", 0.1456, 0.8355, 0.1905], ["O", 0.2304, 0.2944, 0.8371], ["Si", 0.0269, 0.0871, 0.4436], ["Si", 0.525, 0.3822, 0.6168], ["O", 0.2545, 0.9467, 0.8108], ["O", 0.5188, 0.2837, 0.1156], ["O", 0.0004, 0.6917, 0.1755], ["O", 0.413, 0.8466, 0.67], ["Si", 0.4971, 0.7868, 0.5779], ["Al", 0.7222, 0.6548, 0.6816], ["O", 0.2565, 0.1154, 0.9392], ["O", 0.2132, 0.7081, 0.3553], ["O", 0.8181, 0.5638, 0.1979], ["O", 0.5608, 0.6845, 0.6514], ["O", 0.7648, 0.7847, 0.6663], ["Si", 0.4605, 0.1575, 0.6647], ["O", 0.2755, 0.3342, 0.4032], ["Al", 0.1468, 0.6935, 0.2184], ["O", 0.9969, 0.4723, 0.6254], ["Si", 0.2433, 0.6596, 0.684], ["O", 0.6251, 0.4594, 0.1751], ["O", 0.3548, 0.5362, 0.3779], ["Si", 0.697, 0.0804, 0.7019], ["O", 0.9524, 0.9043, 0.0574], ["O", 0.7427, 0.6226, 0.82], ["O", 0.6733, 0.1767, 0.452], ["O", 0.8603, 0.123, 0.9784], ["O", 0.4131, 0.4804, 0.13], ["Si", 0.9483, 0.864, 0.4252], ["O", 0.5603, 0.723, 0.0367], ["O", 0.6387, 0.1437, 0.9921], ["Si", 0.1959, 0.0032, 0.9189], ["O", 0.2577, 0.7452, 0.7823], ["Si", 0.226, 0.9388, 0.1575], ["O", 0.4123, 0.686, 0.2214], ["O", 0.7386, 0.1974, 0.6624], ["O", 0.744, 0.0508, 0.8204], ["O", 0.2233, 0.5926, 0.1598], ["O", 0.0624, 0.0343, 0.9142], ["Si", 0.8363, 0.8544, 0.0126], ["Si", 0.6936, 0.5445, 0.2544], ["Si", 0.0256, 0.4777, 0.4936], ["Si", 0.1618, 0.2702, 0.3976], ["O", 0.4312, 0.7427, 0.4712], ["Al", 0.7863, 0.4748, 0.4835], ["O", 0.0295, 0.9598, 0.4709], ["O", 0.4313, 0.4047, 0.5249], ["O", 0.7002, 0.4871, 0.3703], ["O", 0.426, 0.8259, 0.89], ["O", 0.0676, 0.3462, 0.4733], ["O", 0.5612, 0.0786, 0.7082], ["Si", 0.3535, 0.5986, 0.1288], ["Si", 0.5083, 0.3973, 0.1816], ["O", 0.4689, 0.0735, 0.1006], ["O", 0.1273, 0.2543, 0.2688], ["Si", 0.7428, 0.0676, 0.9518], ["O", 0.2019, 0.7237, 0.5747], ["O", 0.4895, 0.6278, 0.8472]]}, "run_times": ["r²SCAN and HSE06 on the channel in our DFT code, 2 runs (3 to 12 atoms): 10 to 58 s each on 16 vCPUs (AMD EPYC).", "melt, quench and vibrations of the glass with PET-MAD, 6 runs (116 atoms): 2,184 to 2,346 s each on 4 vCPUs (AMD EPYC).", "r²SCAN relaxation of the glass in our DFT code, 6 runs (116 atoms): 107 to 225 s each on 16 vCPUs (AMD EPYC, Intel Xeon).", "levels of the glass in our DFT code, once with HSE06 and twice with dielectric-dependent PBE0, 6 runs (116 atoms): 189 to 423 s each on 16 vCPUs (AMD EPYC).", "melt and quench of the film with PET-MAD, 16 runs (157 atoms): 2,177 to 3,056 s each on 4 vCPUs (AMD EPYC).", "relaxation of the sheet on the film with PET-MAD and D3, 16 runs (193 atoms): 630 to 1,792 s each on 4 vCPUs (AMD EPYC).", "r²SCAN+rVV10 relaxation of the stack in our DFT code, 16 runs (193 atoms): 75 to 249 s each on 16 vCPUs (AMD EPYC, Intel Xeon)."]}